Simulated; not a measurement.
{"formula": "TiO2", "space_group": "I4_1/amd", "property": "a dopant's or impurity's charge states, levels and formation energy", "of": {"defect": "interstitial Li"}, "series": ["Guests between the atoms in TiO2 (I4_1/amd)", "Li between the atoms in different crystals"], "results": {"r²SCAN": {"method": {"name": "r²SCAN supercell at one k-point, searched from several starting structures in PBEsol, corrected for its size, and set against HSE06's band edges, with the energies of the states that are stable or nearly so from a larger supercell of 144 atoms", "program": "VASP 6.6.1 for the supercells and the alignment of the band edges, and our DFT code for the host's permittivities, gap in HSE06 and competing phases, with our own scripts for the search, the relaxations and the size correction", "known_error": "As it's run here, against 10 measured levels of interstitials (all in Si or Ge), this method was 0.08 eV off on average, or 7% of the gap (18% at worst), where guessing mid-gap is 27% off. Any that it didn't find in the gap (2) count as at its edge. That passed our mark. The tests of the method as it's run here weren't blind: the calculation, and our rules for which values count, were refined after results on those cases had been seen, though nothing was fitted to them. Formation energies were checked only for 8 interstitial 3d metals in Si, and were 0.43 eV (16%) from measured ones on average, and mostly too low.", "formation_energies": "They are VASP's, all lowered by 0.03 eV, which is our DFT code's difference from it on single points at a charge of +1, each with its own elements. That is because VASP's PAW files here are lighter."}, "values": {"host_band_gap_in_HSE06_eV": 3.63, "stable_charges": [1, 0], "transition_levels": [{"charges": "+1/0", "rests_on": "a hydrogen-like model with r²SCAN's band mass", "above_valence_band_eV": 3.63, "below_conduction_band_eV": 0.0, "kind": "shallow donor"}], "formation_energy_with_fermi_level_at_valence_band_top_eV": {"+1": -3.49, "0": 0.14}, "formation_energy_with_fermi_level_in_mid_gap_eV": -1.67, "growth_for_these_energies": {"favours_the_defect": "most", "chemical_potentials_from_elements_at_0_K_eV": {"Li": -1.76}, "in_equilibrium_with": ["solid LiTi₂O₄ from the Materials Project"]}}, "bader_charges": {"method": "Bader's partition of r²SCAN's density in our DFT code, on VASP's structures and spins, in units of e. They are usually much smaller than formal charges.", "by_the_cell's_charge": {"+1": {"guest": 0.88, "nearest_neighbours": [{"element": "O", "count": 4, "mean_charge": -1.27, "in_the_perfect_crystal": -1.19}]}}}, "second_code": {"method": "Our DFT code repeated the stable states in r²SCAN as single points on VASP's structures and spins, with its own PAW files and its own energies of the elements. It then searched each for a lower electronic state, with the spin free and the atoms held. The structures, the band edges, any change in a larger supercell and any hydrogen-like estimate are taken from the first calculation, so those aren't checked.", "formation_energy_from_the_elements_in_mid_gap": {"VASP_eV": -3.4, "dft_eV": -3.43, "difference_as_percent": -0.9}, "search_by_charge": {"+1": "It found no state more than 0.05 eV lower."}}}, "HSE06": {"method": {"name": "HSE06 supercell at one k-point, with the atoms relaxed from where r²SCAN left them after a search in PBEsol, and corrected for its size, with r²SCAN's changes of energy in a larger supercell of 144 atoms", "program": "Our DFT code, after the semilocal runs in VASP 6.6.1, with our own scripts for the search, the relaxations and the size correction", "known_error": "As it's run here, against 9 measured levels of interstitials (all in Si or Ge), this method was 0.13 eV off on average, or 12% of the gap (28% at worst), where guessing mid-gap is 26% off. Any that it didn't find in the gap (2) count as at its edge. That missed our pass mark, since it lacked over a fifth of the levels. It gave no value for 1 more. The tests of the method as it's run here weren't blind: the calculation, and our rules for which values count, were refined after results on those cases had been seen, though nothing was fitted to them."}, "values": {"host_band_gap_eV": 3.67, "stable_charges": [1, 0], "transition_levels": [{"charges": "+1/0", "rests_on": "a hydrogen-like model with r²SCAN's band mass", "above_valence_band_eV": 3.67, "below_conduction_band_eV": 0.0, "kind": "shallow donor"}]}}, "DD-RSH-CAM": {"method": {"name": "DD-RSH-CAM supercell at one k-point, with the atoms relaxed from where r²SCAN left them after a search in PBEsol, and corrected for its size, with r²SCAN's changes of energy in a larger supercell of 144 atoms", "program": "Our DFT code, after the semilocal runs in VASP 6.6.1, with our own scripts for the search, the relaxations and the size correction", "known_error": "As it's run here, against 9 measured levels of interstitials (all in Si or Ge), this method was 0.23 eV off on average, or 20% of the gap (54% at worst), and mostly too high, where guessing mid-gap is 26% off. Any that it didn't find in the gap (2) count as at its edge. That missed our pass mark, since it lacked over a fifth of the levels. It gave no value for 1 more. The tests of the method as it's run here weren't blind: the calculation, and our rules for which values count, were refined after results on those cases had been seen, though nothing was fitted to them."}, "values": {"host_band_gap_eV": 4.66, "stable_charges": [1, 0], "transition_levels": [{"charges": "+1/0", "rests_on": "a hydrogen-like model with r²SCAN's band mass", "above_valence_band_eV": 4.66, "below_conduction_band_eV": 0.0, "kind": "shallow donor"}]}}}, "agreement": "The functionals r²SCAN, HSE06 and DD-RSH-CAM agree that this defect can turn positive (a donor level), and that it is stable at a charge of +1 and 0. A level counts here however deep it is, and needn't dope the crystal. The one level that can be compared is (+1/0): r²SCAN, HSE06 and DD-RSH-CAM make it shallow by the same hydrogen-like model, and differ by under 1% of the gap. These results aren't independent: the hybrids start from r²SCAN's structures and spins, or from each other's, and try no other charge, and r²SCAN takes HSE06's band edges.", "formation_energy_from_the_elements_in_mid_gap": {"about": "The guest comes from its element at 0 K, and any atom that it replaces returns to its own, so no compound limits their chemical potentials. The Fermi level is in the middle of HSE06's gap, and each method has its own lowest charge there. The elements have r²SCAN's structures and magnetic orders in each method, but for weak moments and moves worth under 0.05 eV, and any change that r²SCAN found in a larger supercell is added in each. Unless it's noted otherwise, the r²SCAN and rev-vdW-DF2 values are VASP's, shifted by our DFT code's difference from it on single points in r²SCAN. The HSE06 value comes from the same code and supercells as its levels, with no dispersion forces. The rev-vdW-DF2 value comes from single points in VASP on r²SCAN's structures and spins, at each charge within 0.5 eV of the lowest in r²SCAN. HSE06's and rev-vdW-DF2's formation energies haven't been checked against measurements.", "r²SCAN": {"program": "VASP, shifted towards our DFT code", "charge": 1, "energy_eV": -3.43}, "HSE06": {"program": "our DFT code", "charge": 1, "energy_eV": -3.51, "by_charge_with_fermi_level_at_valence_band_top_eV": {"+1": -5.34}}, "rev-vdW-DF2": {"program": "VASP, shifted towards our DFT code", "charge": 1, "energy_eV": -3.26}, "agreement": {"on_the_sign": "they agree", "spread_eV": 0.25, "spread_as_percent_of_the_mean_size": 7}}, "explaining_quantities": {"about": "These are for the first supercell, and the charges that came out stable, except those whose energy is only an estimate. Each functional relaxes from the last one's structure, and stops once it's predicted to gain under 8 meV more (16 in r²SCAN, after its first step), so distances may be a few hundredths of an Å off its own minimum, or still the last one's. One k-point can split bonds that should be equal, by as much as 6% for a soft centre in a narrow gap, and so a splitting of that size doesn't show a real distortion. A guest's move off its site may be false too. Orbitals are Kohn–Sham ones at the supercell's one k-point, which misses the band edges, and count from that functional's own valence-band top with no correction for the cell's charge, so they aren't transition levels. The nearest atoms needn't all be bonded.", "host_band_edges_on_r²SCAN's_structure_with_the_mean_potentials_aligned": {"r²SCAN": {"valence_band_top_eV": 0.0, "conduction_band_bottom_eV": 2.51}, "HSE06": {"valence_band_top_eV": -0.63, "conduction_band_bottom_eV": 3.0}}, "host_static_permittivity_in_r²SCAN_principal_values": [27.2, 58.1, 58.1], "r²SCAN": {"moments_and_shares": "within VASP's atomic spheres", "by_charge": {"+1": {"no_atom_moved_in_this_functional": true, "nearest_atoms_Å": {"O": [1.87, 1.88, 1.88, 1.89]}, "largest_move_of_a_host_atom_Å": 0.08, "the_cell's_moment_μB": 0, "highest_filled_orbital": {"eV": -0.1, "percent_on_the_guest": 0}, "lowest_empty_orbital": {"eV": 2.95, "percent_on_the_guest": 0}}}}, "HSE06": {"moments_and_shares": "Hirshfeld's and Voronoi's, in our DFT code", "by_charge": {"+1": {"nearest_atoms_Å": {"O": [1.87, 1.87, 1.88, 1.88]}, "largest_move_of_a_host_atom_Å": 0.08, "the_cell's_moment_μB": 0, "highest_filled_orbital": {"eV": -0.11, "percent_on_the_guest": 0}, "lowest_empty_orbital": {"eV": 4.15, "percent_on_the_guest": 0}}}}, "DD-RSH-CAM": {"moments_and_shares": "Hirshfeld's and Voronoi's, in our DFT code", "by_charge": {"+1": {"nearest_atoms_Å": {"O": [1.87, 1.87, 1.87, 1.88]}, "largest_move_of_a_host_atom_Å": 0.08, "the_cell's_moment_μB": 0, "highest_filled_orbital": {"eV": -0.1, "percent_on_the_guest": 0}, "lowest_empty_orbital": {"eV": 5.13, "percent_on_the_guest": 0}}}}}, "structure": {"host": {"relaxed_in": "r²SCAN", "relaxed_by": "our DFT code", "origin_choice": 2, "cell": {"a": 3.778, "c": 9.58}, "sites": [["Ti", "4a", 0, 0.75, 0.125], ["O", "8e", 0, 0.25, 0.0823]], "starting_structure": "a measured one from the Crystallography Open Database"}, "defect_in_r²SCAN": {"supercell_vectors_Å": [[0.0, 0.0, 9.58], [-7.555, 7.555, 0.0], [-9.444, -1.889, 4.79]], "the_16_nearest_atoms_from_the_guest_by_charge_Å": {"+1": [["O", 1.84, 0.0, -0.35], ["O", -1.84, -0.01, -0.34], ["O", 0.0, 1.83, 0.45], ["O", 0.0, -1.83, 0.45], ["O", 0.0, -0.02, -2.72], ["Ti", -1.93, -1.94, 0.06], ["Ti", 1.94, 1.94, 0.06], ["Ti", -1.94, 1.94, 0.05], ["Ti", 1.95, -1.95, 0.06], ["O", 0.0, -0.01, 2.84], ["Ti", 1.91, -0.01, -2.35], ["Ti", -1.91, 0.0, -2.35], ["Ti", -0.01, 1.9, 2.46], ["Ti", 0.01, -1.92, 2.46], ["O", -1.9, 1.89, -1.93], ["O", -1.9, -1.9, -1.93]]}}}, "notes": {"on all the methods": ["Charges from +1 to −1 were calculated, in a supercell of 72 atoms whose images lie 9.6 Å apart. There, at one mean-value k-point, away from Γ, VASP relaxed 20 defect structures with PBEsol, and then, with r²SCAN, the best at each charge that the defect held. A relaxation stops, often at its first step in the second functional, once it is predicted to gain under 4 meV more in the first or 8 meV in the second (16 after its first step), and that gain is counted. One that runs out of steps may have up to 50 meV left. The size correction (after Kumagai and Oba) uses a static permittivity of 27 to 58 by axis. Of the structures in PBEsol, 12 began from random places, at a charge of +1. Where PBEsol left other forms near the best there, the lowest few were relaxed in r²SCAN too. That stage found no clearly lower state that is counted.", "Only its likeliest places and some random ones were calculated, so a lower one may have been missed.", "A guest that takes a host atom's site, and leaves that atom between the others, can count as this defect too, but the search often misses such forms. The values aren't compared with those of the two as separate defects, which may cost less.", "Only the nearest neighbours are listed, so longer bonds may be left out.", "Every value leaves out spin–orbit coupling, which in r²SCAN hardly changes the host's gap.", "The host was relaxed with its symmetry kept. On a coarser k-mesh that both codes took, VASP's gap with the supercell's PAW files differs from our DFT code's in HSE06 by −0.082 eV (−2.3%), and in DD-RSH-CAM by −0.095 eV (−2.1%). The conduction-band bottom is set by our DFT code's gap, so depths below it from VASP's cells would change by as much against VASP's own.", "DD-RSH-CAM's share of exact exchange comes from the electronic permittivity in r²SCAN, and wasn't made self-consistent. Fitted to the screening in the random-phase approximation on r²SCAN's bands, its inverse range is 1.39 Å⁻¹.", "The search can still miss a lower structure. In 91 settled defects of a random sample, twelve further random starting structures at each charge that they held lowered the least energy at some Fermi level by over 0.1 eV in 11, in r²SCAN's first supercell. The median of those falls was 0.4 eV (17% of the gap), and the largest 1.9 eV. Counting unstable charges too, 27 of 424 states fell by over 0.1 eV. This record's values include no such further random structures.", "To scale any error here, 0.1 eV is 2.8% of this crystal's gap in HSE06. The tests and other runs of ours that the methods' notes cite mostly used earlier builds of the programs."], "on r²SCAN": ["Aligned by the mean electrostatic potential, HSE06's valence-band top lies 0.63 eV below r²SCAN's, and its conduction-band bottom 0.49 eV above r²SCAN's, whose gap is 2.51 eV with the supercell's settings. Unless it is said below, a deep level stays put while those edges move, so its depth changes by that edge's shift.", "With r²SCAN, VASP also relaxed the states that are stable or nearly so in a larger supercell, of 144 atoms whose images lie 12.2 Å apart, and corrected them likewise. That changed their energies by 0.00 eV at +1. The results include those changes, while the structures are the first cell's. Any other charge takes the change of the nearest one that was repeated. Counting from the valence-band top, the first cell alone gave (+1/0) shallow, under 0.01 eV from the conduction-band bottom by a hydrogen-like model.", "The level (+1/0) is shallow: no deeper state of its electron was found by a search that began in PBEsol, and a hydrogen-like model with a calculated band mass of 0.63 free-electron masses binds it by under 0.01 eV.", "At a charge of +1, it has 4 O at 1.88 Å.", "From its element at 0 K, whatever else that would form, it costs 1.76 eV less.", "O₂ is taken as no richer than at 1000 K and 1 bar, and all else is at 0 K. With the Fermi level less than 3.49 eV above the valence-band top its energy is below zero, so it would form until it had pushed the Fermi level back.", "In such a compound of Ti, HSE06's gap may be too wide as well as too narrow, and the levels' depths err with it. The edges' error also passes into the formation energies of charged states, and of those with a shallow or localised carrier.", "The chemical potentials rest on energies at 0 K in r²SCAN, by our DFT code, of the elements, the host and any competing phases, each relaxed within its symmetry and searched for lower magnetic states in small cells. Those phases were picked from lists of known and predicted crystals by earlier calculations and learned potentials' estimates, so one may have been missed. Unmeasured cells that seem to be only the host with a little of the guest weren't counted."], "on HSE06": ["Our DFT code then relaxed the perfect cell and two of the defect's structures in HSE06, on the same lattice. The perfect cell's atoms moved by up to 0.01 Å, which gained 0.06 eV, and the defect's structures were given the same moves beforehand. The valence-band top and the gap of 3.67 eV are HSE06's by our DFT code for the crystal's own cell, whose atoms were relaxed likewise, but on a k-mesh and with its symmetry kept. That widened the gap by 0.04 eV.", "At each structure's end our DFT code searched for a lower electronic state, with the net spin free. The atoms were held in that search, so it can miss a state that is lower only once they have moved. For the states that count it found none more than 0.03 eV lower.", "With r²SCAN, VASP also relaxed the states that are stable or nearly so in a larger supercell, of 144 atoms whose images lie 12.2 Å apart, and corrected them likewise. That changed their energies by 0.00 eV at +1. HSE06 wasn't run in that cell, and its energies at those charges are given the same changes. Any other charge takes the change of the nearest one that was repeated.", "As the Fermi level rises through the gap, the defect's charge goes from +1 to 0. (+1/0) is shallow: no deeper state of its electron was found, and a hydrogen-like model with a calculated band mass of 0.63 free-electron masses binds it by under 0.01 eV. No negative state was found to be stable in the gap.", "Counting from the valence-band top, the study from r²SCAN's energies, in HSE06's gap of 3.63 eV on r²SCAN's structure, has (+1/0) shallow, under 0.01 eV from the conduction-band bottom by a hydrogen-like model.", "At a charge of +1, it has 4 O at 1.88 Å.", "In HSE06 some of the charge is in a band at a charge of 0, so that state is left out.", "The defect's own relaxation in HSE06 gained 0.01 eV at +1.", "These further numbers aren't settled. A state at a charge of 0 isn't counted, since some of the charge is in a band. If it is counted, then by HSE06's own states, at +1 and 0, (+1/0) lies 0.26 eV inside the conduction band. The energy of so spread an electron depends on the cell. At its one k-point, the perfect crystal's lowest empty level lies 0.46 eV above the conduction-band bottom, and the electron gains up to 0.16 eV by exchange with itself.", "A shallow level's depth isn't the hybrid's own, since the model takes the mass and permittivity that the study in r²SCAN used. In such a compound of Ti, HSE06's gap may be too wide as well as too narrow, and the levels' depths err with it."], "on DD-RSH-CAM": ["Our DFT code then relaxed the perfect cell and two of the defect's structures in DD-RSH-CAM, on the same lattice. The perfect cell's atoms moved by up to 0.03 Å, which gained 0.21 eV, and the defect's structures were given the same moves beforehand. The valence-band top and the gap of 4.66 eV are DD-RSH-CAM's by our DFT code for the crystal's own cell, whose atoms were relaxed likewise, but on a k-mesh and with its symmetry kept. That widened the gap by 0.09 eV. DD-RSH-CAM's share of exact exchange falls from 100% at short range to 17% at long range, which is the inverse of the crystal's electronic permittivity, and is half way between at 0.3 Å. Where a band edge is made of d levels whose shell isn't full, DD-RSH-CAM's gap can be far too wide: by 1 to 3 eV in the monoxides from MnO to NiO (Liu et al., 2020, J. Phys.: Condens. Matter 32, 015502). In our tests it is 0.7 eV too wide in TiO₂, whose shell is empty, and in LiCoO₂, whose cobalt has no moment, it is 6.5 eV where HSE06 gives 4.2.", "At each structure's end our DFT code searched for a lower electronic state, with the net spin free. The atoms were held in that search, so it can miss a state that is lower only once they have moved. For the states that count it found none more than 0.03 eV lower.", "With r²SCAN, VASP also relaxed the states that are stable or nearly so in a larger supercell, of 144 atoms whose images lie 12.2 Å apart, and corrected them likewise. That changed their energies by 0.00 eV at +1. DD-RSH-CAM wasn't run in that cell, and its energies at those charges are given the same changes. Any other charge takes the change of the nearest one that was repeated.", "As the Fermi level rises through the gap, the defect's charge goes from +1 to 0. (+1/0) is shallow: no deeper state of its electron was found, and a hydrogen-like model with a calculated band mass of 0.63 free-electron masses binds it by under 0.01 eV. No negative state was found to be stable in the gap.", "Counting from the valence-band top, the study from r²SCAN's energies, in HSE06's gap of 3.6 eV, has (+1/0) shallow, under 0.01 eV from the conduction-band bottom by a hydrogen-like model.", "At a charge of +1, it has 4 O at 1.87 Å.", "In DD-RSH-CAM some of the charge is in a band at a charge of 0, so that state is left out.", "The defect's own relaxation in DD-RSH-CAM gained 0.02 eV at +1.", "These further numbers aren't settled. A state at a charge of 0 isn't counted, since some of the charge is in a band. If it is counted, then by DD-RSH-CAM's own states, at +1 and 0, (+1/0) lies 0.04 eV inside the conduction band. The energy of so spread an electron depends on the cell. At its one k-point, the perfect crystal's lowest empty level lies 0.45 eV above the conduction-band bottom, and the electron gains up to 0.32 eV by exchange with itself.", "A shallow level's depth isn't the hybrid's own, since the model takes the mass and permittivity that the study in r²SCAN used."]}, "run_times": ["HSE06 single point, with a search for lower states, in our DFT code (72 atoms): 20 s on one H200.", "HSE06 relaxation, with a search for lower states, in our DFT code, 3 runs (72 to 73 atoms): 10 to 24 s each on one H200.", "HSE06 band edges of the host in our DFT code (6 atoms): 8 s on 16 vCPUs (AMD EPYC).", "HSE06 relaxation of the host's own cell in our DFT code (6 atoms): 70 s on 8 vCPUs (Intel Xeon).", "HSE06 band edges of the host in our DFT code (6 atoms): 18 s on 8 vCPUs (AMD EPYC).", "DD-RSH-CAM single point, with a search for lower states, in our DFT code (72 atoms): 23 s on one H200.", "DD-RSH-CAM relaxation, with a search for lower states, in our DFT code, 3 runs (72 to 73 atoms): 13 to 39 s each on one H200.", "DD-RSH-CAM band edges of the host in our DFT code (6 atoms): 13 s on 16 vCPUs (AMD EPYC).", "DD-RSH-CAM relaxation of the host's own cell in our DFT code (6 atoms): 35 s on 8 vCPUs (AMD EPYC).", "DD-RSH-CAM band edges of the host in our DFT code (6 atoms): 32 s on 8 vCPUs (AMD EPYC).", "HSE06 single point of a reference in our DFT code (1 atoms): 10 s on 8 vCPUs (AMD EPYC).", "r²SCAN single point, with a search for lower states, in our DFT code, 2 runs (72 to 73 atoms): 35 to 45 s each on 8 vCPUs (AMD EPYC).", "r²SCAN single point of a reference in our DFT code (1 atoms): 3 s on 8 vCPUs (AMD EPYC)."]}